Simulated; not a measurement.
{"formula": "Re3S4Cl", "space_group": "P2_1/c", "property": "band gap", "method": {"name": "HSE06, without phonons or spin–orbit coupling, but for the values that name the coupling", "program": "dft", "known_error": "We have no test on such crystals, and in our tests on other compounds of early transition metals HSE06 was usually wider than the measured gap, mostly an edge of absorption, by 0.4 to 1.0 eV."}, "notes": ["The change that spin–orbit coupling makes to the gap is from HSE06 made self-consistent with it."], "caution": "The crystal's structure or ground state is in some doubt; see the notes after the results.", "values": {"band_gap_eV": 2.53, "gap_type": "direct", "valence_top_at": "Γ", "conduction_bottom_at": "Γ", "least_direct_gap_eV": 2.53, "band_gap_with_spin_orbit_eV": 2.45, "least_direct_gap_with_spin_orbit_eV": 2.45}, "structure": {"cell": {"a": 6.412, "b": 11.429, "c": 11.141, "beta": 113.22}, "sites": [["Re", "4e", 0.0285, 0.0712, 0.1534], ["Re", "4e", 0.0301, 0.1438, 0.9346], ["Re", "4e", 0.3062, 0.5202, 0.5633], ["S", "4e", 0.2315, 0.716, 0.4793], ["S", "4e", 0.2746, 0.0525, 0.8437], ["S", "4e", 0.2839, 0.5854, 0.7611], ["S", "4e", 0.3391, 0.1776, 0.1413], ["Cl", "4e", 0.0824, 0.1547, 0.3685]], "relaxed_in": "r²SCAN", "starting_structure": "a calculated one from the Materials Project"}, "ground_state": {"method": "r²SCAN", "program": "dft", "energy_above_hull_meV_per_atom": 0, "band_gap_eV": 1.92, "band_gap_with_spin_orbit_eV": 1.86, "magnetic_order": "none"}, "notes_on_the_results": {"notes": ["The remaining notes are on the crystal's structure and ground state.", "Learned potentials relaxed some other structures of this formula and put them higher, and DFT didn't calculate them, so one may still be lower."]}, "run_times": {"this_property": ["HSE06 single point with band energies (32 atoms, 12 k-points, bands at 6 k-points): 36 s on 32 vCPUs (AMD EPYC).", "HSE06 single point (32 atoms, 6 k-points): 23 s on 16 vCPUs (AMD EPYC).", "HSE06+SOC single point (32 atoms, 6 k-points): 1.7 min on 32 vCPUs (AMD EPYC).", "Together these used 80 vCPU-minutes."]}}